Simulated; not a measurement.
{"formula": "C15H9F5N2O2", "space_group": "P-1", "property": "band gap", "method": {"name": "HSE06, without phonons or spin–orbit coupling, but for the values that name the coupling", "program": "dft", "known_error": "In our tests on crystals of molecules or rare-gas atoms, HSE06's gap was 2 to 4.6 eV narrower than our G₀W₀'s and 3.8 narrower than one measured band gap, though 0.3 above one edge of absorption."}, "notes": ["Coordinates of k are in the reciprocal axes of the conventional cell."], "values": {"band_gap_eV": 4.09, "gap_type": "indirect, but nearly direct", "valence_top_at": "Γ", "conduction_bottom_at": "zone-boundary point k = (0.5, −0.5, 0)", "least_direct_gap_eV": 4.11, "least_direct_gap_at": "zone-boundary point k = (0.5, −0.5, 0)", "band_gap_with_spin_orbit_eV": 4.09}, "structure": {"cell": {"a": 6.002, "b": 6.95, "c": 15.426, "alpha": 93.54, "beta": 96.28, "gamma": 92.44}, "sites": [["C", "2i", 0.0328, 0.2449, 0.3035], ["C", "2i", 0.0409, 0.7574, 0.3617], ["C", "2i", 0.0582, 0.2507, 0.2147], ["C", "2i", 0.0643, 0.7628, 0.2732], ["C", "2i", 0.1263, 0.8252, 0.8538], ["C", "2i", 0.2016, 0.3089, 0.3685], ["C", "2i", 0.1879, 0.7609, 0.0873], ["C", "2i", 0.2203, 0.808, 0.4252], ["C", "2i", 0.2663, 0.3227, 0.1952], ["C", "2i", 0.2725, 0.8196, 0.2481], ["C", "2i", 0.2866, 0.8119, 0.0043], ["C", "2i", 0.4054, 0.3806, 0.3466], ["C", "2i", 0.4274, 0.8631, 0.3993], ["C", "2i", 0.4368, 0.3882, 0.2592], ["C", "2i", 0.454, 0.8687, 0.3114], ["H", "2i", 0.076, 0.274, 0.7758], ["H", "2i", 0.048, 0.6132, 0.9342], ["H", "2i", 0.1205, 0.288, 0.6189], ["H", "2i", 0.1991, 0.8022, 0.4938], ["H", "2i", 0.3072, 0.9686, 0.0029], ["H", "2i", 0.3856, 0.089, 0.7095], ["H", "2i", 0.4545, 0.7546, 0.0052], ["H", "2i", 0.4619, 0.9064, 0.1528], ["H", "2i", 0.4295, 0.1006, 0.5524], ["O", "2i", 0.0133, 0.6613, 0.085], ["O", "2i", 0.2538, 0.9622, 0.841], ["N", "2i", 0.1383, 0.7384, 0.9291], ["N", "2i", 0.3135, 0.8353, 0.1606], ["F", "2i", 0.1599, 0.8177, 0.6703], ["F", "2i", 0.1674, 0.3058, 0.4522], ["F", "2i", 0.3124, 0.329, 0.1123], ["F", "2i", 0.3706, 0.5382, 0.7632], ["F", "2i", 0.4325, 0.5586, 0.5914]], "relaxed_in": "r²SCAN+rVV10", "starting_structure": "a measured one from the Crystallography Open Database"}, "ground_state": {"method": "r²SCAN+rVV10", "program": "dft", "energy_above_hull_meV_per_atom": 313, "band_gap_eV": 3.36, "magnetic_order": "none"}, "notes_on_the_results": {"notes": ["Spin–orbit coupling doesn't change the gap in r²SCAN on this structure, and so is taken not to change HSE06's.", "The remaining notes are on the crystal's structure and ground state.", "Its volume ends 8% smaller than in the measured structure from which it began. The calculation leaves out thermal and zero-point expansion."]}, "run_times": {"this_property": ["HSE06 single point with band energies (66 atoms, 9 k-points, bands at 7 k-points): 21 s on 16 vCPUs (AMD EPYC).", "r²SCAN single point, 2 runs (66 atoms): 7 s (16 k-points) and 18 s (60 k-points) on 16 vCPUs (AMD EPYC).", "r²SCAN single point with band energies, 2 runs (66 atoms, 16 k-points): 14 s (bands at 30 k-points) and 35 s (bands at 61 k-points) on 16 vCPUs.", "r²SCAN+SOC single point with band energies (66 atoms, 16 k-points, with a search for the band edges over many further k-points): 32 s on 16 vCPUs (AMD EPYC).", "Together these used 34 vCPU-minutes.", "Of these, the runs added for a study of the band edges with spin–orbit coupling (methods run: r²SCAN, r²SCAN+SOC) used 28 vCPU-minutes.", "A calculation may also rest on runs that weren't added for it."]}}